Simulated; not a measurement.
{"material": "amorphous Al₁O₀.₃₃N₀.₇₈ on monolayer MoSe₂", "family": "amorphous insulators on monolayer channels", "design": {"channel": "MoSe2", "host": "Al", "guest": null, "share": 0.1, "nitrogen": 0.7}, "what": "one periodic stack of amorphous Al₁O₀.₃₃N₀.₇₈ and monolayer MoSe₂, with two interfaces", "formula": "Al78Mo12H8N62O28Se24", "method": "A stack is periodic, with one perfect trigonal prismatic sheet of 12 formula units between the two faces of a film of the insulator. The film was melted and quenched alone by the learned potential PET-MAD, with every mass set to 25 u, and four hydrogens on each face, which extra anions balance (two H₂O in an oxide). Restraints kept it within 21 Å, the anions apart, and each hydrogen on an anion near its face. That potential, with D3's dispersion, laid the sheet on the film and set the stack's height. Then r²SCAN+rVV10 relaxed its atoms for up to about eight steps at Γ, and r²SCAN at one other k-point lined up the sheet and the film's middle by the potentials at their atoms. The insulator's edges are medians over 6 cells of the glass alone, which PET-MAD quenched and r²SCAN relaxed. They are from PBE0 with 1/ε∞ of exact exchange, in one snapshot of PET-MAD's zero-point and 300 K vibrations. The sheet is cut from the 2H crystal, as r²SCAN+rVV10 relaxes that. Its edges are the free sheet's in HSE06, each moved as spin–orbit coupling moves r²SCAN's. The code is our DFT code, but for the crystal, the spin–orbit shifts and the glass's ε∞, which are VASP's.", "check_against_measurements": {"summary": "This method failed its check, against 20 barriers for holes by photoemission on MoS₂ and WS₂ of one or more layers. A change of insulator was 1.31 eV off (root mean square), where 0.5 was allowed and predicting no change gives 1.28. The values were 1.0 eV off, and the worst, one each of TiO₂ and ZnO, 2.5 eV. Three changes of channel on silica were 0.95 eV off, against 0.57. Six conduction edges by internal photoemission were from 0.4 eV too low to 1.4 eV too high. These figures are from before hydrogen was tethered to the anions in the melt. The channel's gap, which the barrier for electrons subtracts, is unchecked, as are the density, the permittivity and the bonds.", "properties": {}}, "caveats": ["The barriers rest on the dipoles of the film's faces, which the potential and the assumed amount of hydrogen set, and the standard errors leave that out. The potential feels no long-range field, and nothing keeps a film unpolarised. So a stack's barriers are for the film's middle, between faces whose own can differ by 2 eV. An insulator that is grown on a sheet may meet it quite differently, and its screening of the sheet's gap isn't included.", "A stack has a gap if r²SCAN gives it over 0.3 eV at its one k-point. The others are averaged in, and the mean is unsound if they are the majority.", "By our own rule, a cell is partly crystallised if its cations' strongest Bragg peak is over half a perfect crystal's. Glassy ones have 0.15 to 0.4 of it, and some lie between.", "The hybrid's gaps of these glasses can miss those of real films by about 2 eV either way. Silica's is 9.9 eV against a measured 8.9 (Afanas'ev and Stesmans, 2000).", "The quick quench leaves defects in some films, such as molecules of water, or silicon with under four anions."], "this_stack": {"electron_barrier_ev": 1.479, "hole_barrier_ev": 1.084, "r2scan_gap_at_one_k_point_ev": 1.467}, "mean_of_all_stacks": {"electron_barrier_ev": 1.327, "hole_barrier_ev": 1.237, "percent_with_a_gap": 93.75}, "partly_crystallised": false, "strongest_bragg_peak_of_the_cations": 0.251, "closest_pair_across_without_hydrogen": {"atoms": "Se–O", "angstrom": 2.95}, "hydrogens_on_no_anion": 0, "oxygens_with_two_or_more_hydrogens": 0, "quench_ps": 14.4, "structure_from_learned_potential": {"lattice_angstrom": [[11.46, 0.0, 0.0], [-5.73, 9.924, 0.0], [0.0, 0.0, 25.878]], "sites_fractional": [["Mo", 0.1693, 0.6926, 0.0585], ["Se", 0.8363, 0.3605, 0.9945], ["Se", 0.8349, 0.357, 0.1219], ["Mo", 0.3361, 0.0249, 0.0579], ["Se", 0.0017, 0.6904, 0.9959], ["Se", 0.0029, 0.6915, 0.1235], ["Mo", 0.1676, 0.1923, 0.0581], ["Se", 0.8328, 0.8583, 0.9969], ["Se", 0.8346, 0.8593, 0.1242], ["Mo", 0.3354, 0.5246, 0.0581], ["Se", 0.0001, 0.1906, 0.9943], ["Se", 0.003, 0.1934, 0.1229], ["Mo", 0.5019, 0.8578, 0.0575], ["Se", 0.169, 0.5256, 0.9942], ["Se", 0.1676, 0.526, 0.1213], ["Mo", 0.5035, 0.3587, 0.0578], ["Se", 0.1653, 0.0226, 0.9958], ["Se", 0.1703, 0.0266, 0.1218], ["Mo", 0.6675, 0.6903, 0.0599], ["Se", 0.3355, 0.3582, 0.9941], ["Se", 0.3366, 0.3565, 0.1208], ["Mo", 0.8351, 0.0262, 0.0597], ["Se", 0.5031, 0.6904, 0.9944], ["Se", 0.4998, 0.6915, 0.1225], ["Mo", 0.6683, 0.1918, 0.0576], ["Se", 0.3348, 0.8579, 0.9935], ["Se", 0.3369, 0.8594, 0.1216], ["Mo", 0.8349, 0.5249, 0.0592], ["Se", 0.5019, 0.1915, 0.9932], ["Se", 0.5019, 0.1912, 0.1218], ["Mo", 0.0002, 0.8568, 0.0601], ["Se", 0.6704, 0.5268, 0.9946], ["Se", 0.6676, 0.523, 0.1232], ["Mo", 0.0019, 0.3583, 0.0581], ["Se", 0.6701, 0.0252, 0.994], ["Se", 0.6659, 0.0252, 0.1218], ["N", 0.0116, 0.9827, 0.4889], ["Al", 0.0298, 0.2803, 0.6585], ["N", 0.5401, 0.5848, 0.2899], ["N", 0.7625, 0.9083, 0.545], ["Al", 0.3528, 0.9769, 0.8509], ["N", 0.3289, 0.6228, 0.8385], ["Al", 0.0424, 0.9376, 0.4282], ["O", 0.8712, 0.4735, 0.55], ["Al", 0.4661, 0.5643, 0.5246], ["Al", 0.7434, 0.4769, 0.5892], ["N", 0.4487, 0.7, 0.4988], ["Al", 0.5562, 0.0315, 0.6064], ["Al", 0.6246, 0.1342, 0.85], ["O", 0.7814, 0.9558, 0.4185], ["Al", 0.0098, 0.4867, 0.7294], ["N", 0.7996, 0.5088, 0.4312], ["Al", 0.5992, 0.7262, 0.3451], ["Al", 0.8748, 0.9753, 0.2534], ["Al", 0.8879, 0.5922, 0.7862], ["Al", 0.1304, 0.4788, 0.2633], ["Al", 0.1638, 0.7788, 0.444], ["O", 0.5017, 0.9569, 0.8603], ["N", 0.7162, 0.1588, 0.5732], ["O", 0.6773, 0.5829, 0.6862], ["O", 0.7817, 0.0429, 0.2314], ["N", 0.0689, 0.8513, 0.3012], ["Al", 0.7586, 0.4887, 0.6998], ["Al", 0.591, 0.859, 0.5269], ["Al", 0.0589, 0.4765, 0.4076], ["O", 0.1263, 0.1422, 0.5845], ["N", 0.6945, 0.7416, 0.776], ["N", 0.9316, 0.7837, 0.8913], ["N", 0.6911, 0.4579, 0.7699], ["Al", 0.9091, 0.5274, 0.4836], ["N", 0.6507, 0.071, 0.6694], ["O", 0.7752, 0.2409, 0.8815], ["N", 0.3326, 0.4532, 0.5754], ["N", 0.9281, 0.7689, 0.3967], ["N", 0.7773, 0.3059, 0.258], ["Al", 0.8412, 0.0929, 0.5686], ["N", 0.4371, 0.1009, 0.6079], ["O", 0.0544, 0.5811, 0.2622], ["N", 0.9219, 0.1005, 0.6339], ["Al", 0.4781, 0.4557, 0.6083], ["N", 0.7031, 0.3634, 0.648], ["Al", 0.1643, 0.992, 0.2521], ["O", 0.3083, 0.1641, 0.5171], ["Al", 0.7251, 0.3491, 0.3934], ["N", 0.4809, 0.8619, 0.7507], ["Al", 0.7476, 0.7363, 0.5528], ["Al", 0.3537, 0.479, 0.2863], ["N", 0.2139, 0.9518, 0.4175], ["Al", 0.17, 0.3047, 0.5652], ["N", 0.8023, 0.0041, 0.7416], ["Al", 0.8945, 0.3282, 0.8348], ["O", 0.2655, 0.8108, 0.8226], ["N", 0.9381, 0.5925, 0.7116], ["Al", 0.3047, 0.2829, 0.4744], ["N", 0.5781, 0.6366, 0.5852], ["N", 0.0546, 0.0556, 0.3713], ["Al", 0.4177, 0.994, 0.3211], ["Al", 0.5153, 0.2402, 0.6581], ["N", 0.7919, 0.8552, 0.3113], ["Al", 0.1394, 0.2468, 0.2586], ["O", 0.4383, 0.3446, 0.6629], ["Al", 0.0988, 0.1827, 0.7999], ["O", 0.2608, 0.5581, 0.3113], ["Al", 0.149, 0.768, 0.2672], ["Al", 0.3223, 0.1869, 0.8331], ["Al", 0.8751, 0.8823, 0.7612], ["O", 0.72, 0.6805, 0.4905], ["N", 0.2514, 0.3068, 0.8473], ["N", 0.4717, 0.7651, 0.3745], ["O", 0.5618, 0.3771, 0.5685], ["Al", 0.1689, 0.9807, 0.3504], ["Al", 0.8453, 0.1763, 0.7526], ["Al", 0.0358, 0.8917, 0.8401], ["O", 0.0292, 0.3086, 0.286], ["Al", 0.2604, 0.9749, 0.6313], ["Al", 0.5654, 0.0503, 0.7317], ["Al", 0.2857, 0.0555, 0.7254], ["N", 0.9791, 0.781, 0.7832], ["Al", 0.8573, 0.9864, 0.4828], ["N", 0.2138, 0.013, 0.8655], ["Al", 0.389, 0.2464, 0.3398], ["N", 0.4842, 0.859, 0.581], ["N", 0.4156, 0.4819, 0.7543], ["Al", 0.7699, 0.2464, 0.6458], ["N", 0.2735, 0.3058, 0.3105], ["O", 0.166, 0.2968, 0.4959], ["O", 0.9798, 0.2489, 0.8023], ["N", 0.066, 0.3178, 0.3966], ["Al", 0.1747, 0.6227, 0.812], ["O", 0.46, 0.4411, 0.4796], ["O", 0.6031, 0.9672, 0.4699], ["Al", 0.0456, 0.0247, 0.641], ["N", 0.3289, 0.2767, 0.4061], ["Al", 0.4639, 0.1983, 0.5465], ["N", 0.3197, 0.0798, 0.3092], ["N", 0.0577, 0.0691, 0.242], ["N", 0.8265, 0.5903, 0.3127], ["Al", 0.5201, 0.7411, 0.6251], ["N", 0.6653, 0.8171, 0.6672], ["N", 0.1727, 0.6441, 0.5696], ["N", 0.2499, 0.169, 0.7666], ["Al", 0.2974, 0.7006, 0.3497], ["Al", 0.4528, 0.7952, 0.4423], ["N", 0.2367, 0.425, 0.2273], ["N", 0.128, 0.9079, 0.5836], ["N", 0.1325, 0.6548, 0.3902], ["N", 0.9449, 0.8713, 0.6866], ["O", 0.5496, 0.0296, 0.2752], ["O", 0.3013, 0.8195, 0.3051], ["Al", 0.5892, 0.2697, 0.7773], ["Al", 0.313, 0.7625, 0.7084], ["N", 0.4764, 0.1538, 0.7229], ["N", 0.6218, 0.6058, 0.3866], ["O", 0.7239, 0.214, 0.4302], ["Al", 0.0339, 0.4752, 0.5496], ["N", 0.2326, 0.875, 0.6968], ["Al", 0.1368, 0.034, 0.5379], ["N", 0.0175, 0.4484, 0.4775], ["Al", 0.9354, 0.6078, 0.3765], ["Al", 0.5027, 0.435, 0.413], ["O", 0.9914, 0.0088, 0.8109], ["N", 0.478, 0.1716, 0.8361], ["Al", 0.6095, 0.57, 0.7528], ["N", 0.3307, 0.8418, 0.473], ["N", 0.8418, 0.6717, 0.5932], ["Al", 0.2926, 0.5214, 0.7141], ["N", 0.355, 0.6515, 0.6606], ["N", 0.981, 0.5021, 0.8104], ["N", 0.6961, 0.1813, 0.7818], ["Al", 0.7353, 0.1307, 0.2731], ["Al", 0.3162, 0.3095, 0.7153], ["Al", 0.3322, 0.7593, 0.5352], ["O", 0.2162, 0.0864, 0.6678], ["N", 0.1936, 0.5976, 0.7413], ["N", 0.0695, 0.3753, 0.5954], ["Al", 0.8749, 0.468, 0.2885], ["N", 0.9012, 0.4179, 0.3572], ["N", 0.7899, 0.1082, 0.3407], ["Al", 0.4243, 0.8028, 0.8199], ["Al", 0.8976, 0.7753, 0.3244], ["O", 0.0281, 0.7046, 0.4944], ["O", 0.2025, 0.8846, 0.2165], ["Al", 0.0183, 0.2859, 0.4677], ["N", 0.9121, 0.3112, 0.6984], ["Al", 0.3459, 0.4834, 0.8185], ["O", 0.5196, 0.1411, 0.4928], ["Al", 0.2402, 0.5425, 0.6077], ["O", 0.4956, 0.0275, 0.3852], ["Al", 0.6469, 0.5205, 0.3282], ["Al", 0.6738, 0.0482, 0.4009], ["N", 0.5717, 0.3509, 0.3608], ["Al", 0.6342, 0.8361, 0.74], ["Al", 0.1709, 0.2448, 0.3733], ["Al", 0.3949, 0.0146, 0.4451], ["Al", 0.7703, 0.9991, 0.6718], ["Al", 0.6981, 0.1515, 0.498], ["Al", 0.028, 0.733, 0.5652], ["N", 0.1865, 0.344, 0.6937], ["Al", 0.7806, 0.7416, 0.6561], ["Al", 0.8705, 0.999, 0.3595], ["Al", 0.767, 0.6569, 0.4311], ["Al", 0.9362, 0.2778, 0.3453], ["Al", 0.0353, 0.7827, 0.7142], ["N", 0.8747, 0.1525, 0.4995], ["H", 0.7404, 0.3064, 0.2222], ["H", 0.5776, 0.6245, 0.2543], ["H", 0.5134, 0.976, 0.2444], ["H", 0.2688, 0.446, 0.1904], ["H", 0.8309, 0.7347, 0.8843], ["H", 0.2027, 0.0229, 0.9043], ["H", 0.9445, 0.812, 0.9286], ["H", 0.2249, 0.3146, 0.8844]]}, "structure_after_r2scan": {"lattice_angstrom": [[11.46, 0.0, 0.0], [-5.73, 9.924, 0.0], [0.0, 0.0, 25.878]], "sites_fractional": [["Mo", 0.2118, 0.7584, 0.0578], ["Se", 0.879, 0.4244, 0.992], ["Se", 0.8772, 0.4242, 0.1208], ["Mo", 0.379, 0.091, 0.0572], ["Se", 0.0473, 0.7588, 0.9937], ["Se", 0.0426, 0.7545, 0.1218], ["Mo", 0.2103, 0.2574, 0.0577], ["Se", 0.8778, 0.9254, 0.9944], ["Se", 0.8752, 0.9219, 0.1224], ["Mo", 0.3781, 0.5912, 0.0567], ["Se", 0.0433, 0.2567, 0.9933], ["Se", 0.0428, 0.257, 0.1219], ["Mo", 0.5447, 0.924, 0.0566], ["Se", 0.2109, 0.5914, 0.993], ["Se", 0.2114, 0.5917, 0.1213], ["Mo", 0.5458, 0.4234, 0.0559], ["Se", 0.21, 0.0905, 0.9946], ["Se", 0.2129, 0.0913, 0.122], ["Mo", 0.71, 0.7562, 0.0572], ["Se", 0.3768, 0.4234, 0.9925], ["Se", 0.3818, 0.4244, 0.1198], ["Mo", 0.8766, 0.0906, 0.0582], ["Se", 0.5446, 0.757, 0.9923], ["Se", 0.5439, 0.7573, 0.1214], ["Mo", 0.7115, 0.2572, 0.0561], ["Se", 0.3774, 0.9241, 0.9927], ["Se", 0.3796, 0.9249, 0.1216], ["Mo", 0.8781, 0.5907, 0.0562], ["Se", 0.5446, 0.2561, 0.9918], ["Se", 0.5462, 0.258, 0.1209], ["Mo", 0.044, 0.9231, 0.0587], ["Se", 0.7112, 0.5908, 0.9921], ["Se", 0.7112, 0.5893, 0.1208], ["Mo", 0.0444, 0.4242, 0.0572], ["Se", 0.7116, 0.0896, 0.9926], ["Se", 0.7091, 0.0916, 0.1212], ["N", 0.0045, 0.971, 0.4885], ["Al", 0.0203, 0.266, 0.6597], ["N", 0.533, 0.5727, 0.29], ["N", 0.7548, 0.8943, 0.5453], ["Al", 0.3432, 0.9604, 0.8519], ["N", 0.3207, 0.6075, 0.8396], ["Al", 0.0351, 0.9253, 0.4278], ["O", 0.861, 0.4592, 0.5498], ["Al", 0.4551, 0.5501, 0.5253], ["Al", 0.7339, 0.4634, 0.5895], ["N", 0.4405, 0.6877, 0.4993], ["Al", 0.5477, 0.0175, 0.607], ["Al", 0.6151, 0.1197, 0.8507], ["O", 0.7738, 0.945, 0.4182], ["Al", 0.0007, 0.4721, 0.731], ["N", 0.7929, 0.4965, 0.4308], ["Al", 0.5908, 0.7132, 0.3458], ["Al", 0.8692, 0.9653, 0.2529], ["Al", 0.8796, 0.5795, 0.7871], ["Al", 0.1225, 0.4676, 0.2641], ["Al", 0.156, 0.7666, 0.4443], ["O", 0.4935, 0.9421, 0.8611], ["N", 0.7078, 0.1446, 0.5736], ["O", 0.67, 0.5691, 0.6874], ["O", 0.7728, 0.0286, 0.2307], ["N", 0.0622, 0.8406, 0.2996], ["Al", 0.7502, 0.474, 0.7008], ["Al", 0.5831, 0.8459, 0.5278], ["Al", 0.0502, 0.4636, 0.4077], ["O", 0.1177, 0.1284, 0.5847], ["N", 0.6866, 0.7275, 0.7768], ["N", 0.9012, 0.7629, 0.8885], ["N", 0.683, 0.4438, 0.7709], ["Al", 0.901, 0.5148, 0.4837], ["N", 0.6419, 0.0572, 0.67], ["O", 0.765, 0.2297, 0.8824], ["N", 0.3226, 0.4391, 0.5762], ["N", 0.9212, 0.7566, 0.3958], ["N", 0.7668, 0.2928, 0.2575], ["Al", 0.8333, 0.0791, 0.5691], ["N", 0.4286, 0.0872, 0.6084], ["O", 0.0472, 0.5704, 0.2614], ["N", 0.9129, 0.0858, 0.6346], ["Al", 0.4681, 0.4408, 0.6086], ["N", 0.694, 0.3495, 0.6485], ["Al", 0.1604, 0.9833, 0.2518], ["O", 0.3004, 0.1516, 0.5172], ["Al", 0.718, 0.3365, 0.3934], ["N", 0.4727, 0.8474, 0.7514], ["Al", 0.7385, 0.7217, 0.5532], ["Al", 0.3461, 0.4679, 0.2865], ["N", 0.2069, 0.939, 0.417], ["Al", 0.1602, 0.2906, 0.5655], ["N", 0.7943, 0.9901, 0.7423], ["Al", 0.8837, 0.3143, 0.8351], ["O", 0.2579, 0.7954, 0.8233], ["N", 0.9295, 0.5781, 0.7126], ["Al", 0.2965, 0.2706, 0.4746], ["N", 0.5689, 0.6212, 0.5853], ["N", 0.0475, 0.0433, 0.3708], ["Al", 0.4103, 0.9821, 0.321], ["Al", 0.5061, 0.2261, 0.6587], ["N", 0.7857, 0.8438, 0.3106], ["Al", 0.1326, 0.2366, 0.2582], ["O", 0.4286, 0.3302, 0.6633], ["Al", 0.0896, 0.1689, 0.7999], ["O", 0.2524, 0.5458, 0.312], ["Al", 0.1438, 0.7582, 0.2663], ["Al", 0.3102, 0.1688, 0.8342], ["Al", 0.868, 0.8691, 0.7615], ["O", 0.7169, 0.6691, 0.4907], ["N", 0.2407, 0.2904, 0.8481], ["N", 0.4635, 0.7519, 0.3751], ["O", 0.5529, 0.3627, 0.5689], ["Al", 0.1613, 0.9678, 0.3499], ["Al", 0.8359, 0.1618, 0.7535], ["Al", 0.0229, 0.8759, 0.8411], ["O", 0.0209, 0.2966, 0.286], ["Al", 0.2517, 0.9607, 0.6316], ["Al", 0.5567, 0.0358, 0.7324], ["Al", 0.2774, 0.0402, 0.726], ["N", 0.9717, 0.7681, 0.7836], ["Al", 0.8491, 0.9731, 0.483], ["N", 0.2023, 0.9933, 0.867], ["Al", 0.381, 0.2348, 0.34], ["N", 0.4753, 0.8445, 0.5819], ["N", 0.4065, 0.4658, 0.7552], ["Al", 0.7609, 0.2325, 0.6462], ["N", 0.266, 0.294, 0.3102], ["O", 0.1582, 0.2852, 0.4961], ["O", 0.9695, 0.2346, 0.8034], ["N", 0.0572, 0.3046, 0.3967], ["Al", 0.1667, 0.6077, 0.8129], ["O", 0.4516, 0.4293, 0.48], ["O", 0.5954, 0.9541, 0.4701], ["Al", 0.0372, 0.0119, 0.6418], ["N", 0.3219, 0.2663, 0.406], ["Al", 0.4556, 0.1845, 0.5468], ["N", 0.3124, 0.0686, 0.3089], ["N", 0.0523, 0.0595, 0.2408], ["N", 0.8194, 0.5779, 0.3123], ["Al", 0.5115, 0.726, 0.6258], ["N", 0.6574, 0.8027, 0.6677], ["N", 0.1646, 0.6298, 0.5698], ["N", 0.2409, 0.1527, 0.7675], ["Al", 0.2891, 0.6884, 0.3503], ["Al", 0.446, 0.784, 0.4429], ["N", 0.2284, 0.4157, 0.2273], ["N", 0.1205, 0.8948, 0.5835], ["N", 0.1242, 0.6423, 0.3904], ["N", 0.9377, 0.8582, 0.6873], ["O", 0.541, 0.017, 0.2744], ["O", 0.2941, 0.8073, 0.3053], ["Al", 0.5794, 0.2551, 0.7782], ["Al", 0.3046, 0.747, 0.7092], ["N", 0.4684, 0.1401, 0.7235], ["N", 0.6144, 0.593, 0.387], ["O", 0.7173, 0.2016, 0.4302], ["Al", 0.0248, 0.461, 0.5501], ["N", 0.2249, 0.8603, 0.6969], ["Al", 0.1289, 0.0211, 0.5379], ["N", 0.009, 0.4353, 0.4777], ["Al", 0.9279, 0.5948, 0.3763], ["Al", 0.496, 0.4223, 0.4136], ["O", 0.9829, 0.9957, 0.8117], ["N", 0.4665, 0.1541, 0.8367], ["Al", 0.6013, 0.5555, 0.7538], ["N", 0.3229, 0.8296, 0.4733], ["N", 0.8339, 0.6586, 0.594], ["Al", 0.2827, 0.5049, 0.715], ["N", 0.3461, 0.6351, 0.6615], ["N", 0.9723, 0.4882, 0.8108], ["N", 0.6872, 0.1674, 0.7829], ["Al", 0.7268, 0.1175, 0.2723], ["Al", 0.3067, 0.2929, 0.7163], ["Al", 0.3238, 0.746, 0.5356], ["O", 0.2074, 0.0712, 0.6685], ["N", 0.1851, 0.5822, 0.7423], ["N", 0.0606, 0.3616, 0.5965], ["Al", 0.8668, 0.4557, 0.2878], ["N", 0.8944, 0.4063, 0.3567], ["N", 0.7816, 0.0957, 0.3401], ["Al", 0.4169, 0.7881, 0.8208], ["Al", 0.8913, 0.7637, 0.3236], ["O", 0.0205, 0.6916, 0.4946], ["O", 0.2023, 0.8781, 0.2161], ["Al", 0.0101, 0.273, 0.4679], ["N", 0.9021, 0.2967, 0.6995], ["Al", 0.338, 0.4683, 0.8197], ["O", 0.5118, 0.1282, 0.4928], ["Al", 0.2315, 0.5292, 0.6081], ["O", 0.4881, 0.0148, 0.385], ["Al", 0.64, 0.5087, 0.3285], ["Al", 0.6668, 0.0359, 0.4009], ["N", 0.5643, 0.3388, 0.3613], ["Al", 0.6259, 0.8215, 0.7407], ["Al", 0.1632, 0.2323, 0.3732], ["Al", 0.3872, 0.0021, 0.4449], ["Al", 0.7611, 0.985, 0.6725], ["Al", 0.6906, 0.1382, 0.4983], ["Al", 0.0179, 0.7204, 0.5652], ["N", 0.1745, 0.326, 0.6965], ["Al", 0.7734, 0.7283, 0.6575], ["Al", 0.8629, 0.9864, 0.3592], ["Al", 0.761, 0.6453, 0.4311], ["Al", 0.9279, 0.2651, 0.3453], ["Al", 0.0274, 0.7685, 0.7147], ["N", 0.8665, 0.1392, 0.4999], ["H", 0.717, 0.2917, 0.2247], ["H", 0.5714, 0.6131, 0.2547], ["H", 0.5037, 0.9607, 0.2442], ["H", 0.261, 0.439, 0.1906], ["H", 0.8054, 0.7318, 0.8763], ["H", 0.1923, 0.0058, 0.9056], ["H", 0.9036, 0.7839, 0.9264], ["H", 0.2116, 0.2977, 0.8848]]}, "definitions": "The barrier for holes is the channel's valence edge less the insulator's, and that for electrons is the insulator's conduction edge less the channel's. By our own rule, the glass's valence edge passes over one filled level for every 20 anions, which in oxides usually puts it 0.2 to 0.7 eV under the highest, and with nitrogen can put it further. Its conduction edge passes over up to as many empty levels that are spread over fewer than ten atoms.", "run_times": ["r²SCAN and HSE06 on the channel in our DFT code, 2 runs (3 to 12 atoms): 10 to 58 s each on 16 vCPUs (AMD EPYC).", "melt, quench and vibrations of the glass with PET-MAD, 6 runs (135 atoms): 2,981 to 3,969 s each on 4 vCPUs (AMD EPYC).", "r²SCAN relaxation of the glass in our DFT code, 6 runs (135 atoms): 101 to 313 s each on 16 vCPUs (AMD EPYC, Intel Xeon).", "levels of the glass in our DFT code, once with HSE06 and twice with dielectric-dependent PBE0, 6 runs (135 atoms): 125 to 267 s each on 16 vCPUs (AMD EPYC).", "melt and quench of the film with PET-MAD, 16 runs (176 atoms): 951 to 3,625 s each on 4 vCPUs (AMD EPYC, Intel Xeon).", "relaxation of the sheet on the film with PET-MAD and D3, 16 runs (212 atoms): 435 to 797 s each on 4 vCPUs (AMD EPYC).", "r²SCAN+rVV10 relaxation of the stack in our DFT code, 16 runs (212 atoms): 73 to 247 s each on 16 vCPUs (AMD EPYC, Intel Xeon)."]}